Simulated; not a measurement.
{"reaction": "TiCp(NMe2)3 + NH3 → Ti(NH2)(NMe2)3 + CpH", "what": "Exchange of Cp in (cyclopentadienyl)tris(dimethylamido)titanium with NH3, in the gas", "ligands": {"Cp": "cyclopentadienyl", "NMe2": "dimethylamido", "NH2": "amido"}, "about": "Each species is calculated as one uncharged molecule in vacuum, in its lowest form found, whatever its form in a real solid, liquid or vapour. Molecules are chosen to fill series, and some have never been made.", "series": ["Exchange of Cp in MCp(NMe2)3 with NH3, in the gas", "Exchange of Cp in TiCp(NMe2)3 with a co-reactant, in the gas"], "method": {"program": "The DFT code, in Gaussian basis sets, with all electrons and scalar relativity (X2C).", "structures": "Shapes, conformers and spins were searched with the learned potential OrbMol-v2. The lowest few of each spin were then relaxed in PBE0-D3(BJ), which also gave the harmonic vibrations. That used x2c-TZVPPall on C and H, and the energies' basis on other atoms.", "energies": "Single points on those structures, each with a search for lower electronic states, in x2c-TZVPPall (quadruple zeta from K on) with added diffuse functions, and with no counterpoise correction. Open shells are unrestricted, and so is a singlet where that lowers it. Each species has the spin that is lowest in ωB97M-V, which is the main method. ωB97M(2) is a double hybrid.", "CCSD(T)": "On restricted Hartree–Fock orbitals, in x2c-TZVPPall, plus MP2's change on going to x2c-QZVPPall with added diffuse functions. Hf to Hg instead have cc-pwCVTZ-PP and cc-pwCVQZ-PP, with core potentials. The valence is correlated, with any shells just under it, and the rest is frozen. It isn't extrapolated to a complete basis.", "thermal_terms": "An ideal gas at 1 bar, of rigid rotors with PBE0-D3(BJ)'s unscaled harmonic vibrations. The entropy of modes under about 100 cm⁻¹ is damped by Grimme's formula. Only one conformer counts, so entropies and free energies of floppy molecules are rough. All the methods share these terms, and the spin–orbit shift.", "charges_and_bond_orders": "Intrinsic charges and spin populations come from the DFT code's own form of intrinsic atomic orbitals, and bond orders are Wiberg–Mayer indices in similar orbitals.", "spin_orbit_coupling": "Only degenerate radicals' first-order lowering is counted, from their PBE0 orbitals, or for a free atom from the DFT code's built-in PBE atom."}, "check_against_measurements": "This reaction counts as unchecked, as the check had too few cases like it. On 30 measured exchange enthalpies (nearly all the mean, per ligand, of replacing all of a centre's halides, methyls or hydrides with HF or water), ωB97M-V is off by a mean of 5 kJ/mol (11%), and passes the marks that were set beforehand.", "check_of_the_search": "Of 139 random reactions that were searched again, with 2.5 times the effort and other random starts, 0 of 263 species and 2 of 32 saddles came out over 4 kJ/mol lower. The largest fall in a barrier was 41 kJ/mol (13%). The reaction enthalpies moved by a mean of 0.1 kJ/mol (0.04%). That leaves out 1 whose repeat hadn't ended.", "products_less_reactants": {"enthalpy_at_298_K_kJ_per_mol": {"ωB97M-V": 64.1, "PBE0-D3(BJ)": 64.3, "r²SCAN-D4": 63.2, "ωB97M(2)": 83.0, "CCSD(T)": 75.4}, "agreement": "The 5 values agree on its sign. They span 20 kJ/mol, or 31% of ωB97M-V's.", "its_parts_kJ_per_mol": {"ωB97M-V electronic energy": 71.8, "spin–orbit shift": 0.0, "PBE0-D3(BJ) zero-point energy": -8.0, "heating to 298 K": 0.3}, "PBE0-D3(BJ)_entropy_at_298_K_J_per_mol_K": 59, "ωB97M-V_Gibbs_energy_at_1_bar_kJ_per_mol": {"298 K": 47, "500 K": 35, "700 K": 24}, "D3(BJ)_dispersion's_part_of_PBE0's_value_kJ_per_mol": 21.7}, "barrier": {"path": "One step, in the reactant's spin, in which one molecule of the co-reactant binds to the centre, and passes a hydrogen to the leaving ligand's donor atom. No other mechanism was searched, and one may be faster. Any complex of the two reactants isn't calculated here. Where a Lewis acid meets a base such as NH3 or H2O, the barrier from their complex can be higher by 100 kJ/mol or more.", "search": "It's the lowest found in 40 tries with the learned potential OrbMol-v2, refined in PBE0-D3(BJ). Only the potential's own saddle, which lies close by, was followed downhill to both sides.", "check_against_measurements": "This kind of step is unchecked, as the check had no such case. A check on 9 measured activation energies (of β-hydride elimination from alkyls of B, Al and Ga, and of the decay of SiH4, Si2H6 and GeH4) missed its marks, as only 5 gave a saddle in PBE0. With ωB97M-V added for such saddles, 9 of the same cases give one, and ωB97M-V is off by a mean of 10 kJ/mol (6.3%), and most on Si2H6, whose saddle lies under its products. Its changes between like molecules are 83% off, and too few are clear for a verdict.", "from_the_separate_reactants_to_the_saddle_without_tunnelling": {"enthalpy_at_298_K_kJ_per_mol": {"ωB97M-V": 125.4, "PBE0-D3(BJ)": 100.0, "r²SCAN-D4": 92.3, "ωB97M(2)": 139.0}, "agreement": "The 4 values agree on its sign. They span 47 kJ/mol, or 37% of ωB97M-V's.", "no_value": {"CCSD(T)": "A run failed, or lacked memory."}, "its_parts_kJ_per_mol": {"ωB97M-V electronic energy": 138.5, "spin–orbit shift": 0.0, "PBE0-D3(BJ) zero-point energy": -11.3, "heating to 298 K": -1.8}, "PBE0-D3(BJ)_entropy_at_298_K_J_per_mol_K": -134, "ωB97M-V_Gibbs_energy_at_1_bar_kJ_per_mol": {"298 K": 165, "500 K": 195, "700 K": 224}, "D3(BJ)_dispersion's_part_of_PBE0's_value_kJ_per_mol": -5.5}, "saddle_in_PBE0-D3(BJ)": {"imaginary_wavenumber_cm⁻¹": 1196, "breaking": [{"bond": "N–H", "length_Å": 1.308, "order": 0.45}, {"bond": "Ti–C", "length_Å": 4.187, "order": 0.0}], "forming": [{"bond": "C–H", "length_Å": 1.424, "order": 0.38}, {"bond": "Ti–N", "length_Å": 2.055, "order": 0.59}], "moving_hydrogen's_intrinsic_charge_e": 0.27, "centre's_intrinsic_charge_e": 1.33, "atoms_Å": "Ti 0.000 0.000 0.000; C -3.891 0.114 1.543; C -3.319 0.623 2.761; C -2.956 1.933 2.552; C -3.351 2.309 1.234; C -3.964 1.230 0.638; H -4.573 -0.730 1.509; H -3.163 0.050 3.666; H -2.459 2.578 3.266; H -3.196 3.282 0.785; H -4.388 1.200 -0.357; C -1.305 1.605 -1.872; N -0.225 0.653 -1.739; C 0.495 0.426 -2.961; H -1.837 1.737 -0.923; H -0.934 2.589 -2.190; H -2.043 1.270 -2.612; H 1.304 -0.287 -2.805; H 0.935 1.359 -3.340; H -0.164 0.036 -3.749; C 2.718 -1.128 0.701; N 1.468 -1.180 -0.008; C 1.342 -2.357 -0.833; H 2.777 -0.224 1.305; H 3.568 -1.125 0.005; H 2.844 -1.996 1.363; H 2.143 -2.411 -1.583; H 0.390 -2.358 -1.374; H 1.384 -3.278 -0.237; C 0.404 2.792 1.107; N 0.375 1.361 1.214; C 0.468 0.879 2.572; H 0.338 3.098 0.063; H 1.336 3.199 1.522; H -0.436 3.242 1.651; H -0.352 1.264 3.186; H 1.426 1.161 3.030; H 0.408 -0.216 2.603; N -1.668 -1.086 0.511; H -2.705 -0.461 1.005; H -2.075 -1.573 -0.282; H -1.495 -1.799 1.214"}}, "rates": {"method": "Transition-state theory for this one path, with no tunnelling or recrossing, for a free precursor molecule in 100 Pa of the co-reactant. It's capped where the step or its reverse would outrun the collisions of hard spheres 5 Å across. Where the two bind by over about 90 kJ/mol, most of the precursor can be held as their complex, and reacts more slowly than this. It's the forward rate alone, in the high-pressure limit, so a small molecule at a reactor's pressure can be far slower, and a surface far faster. The rates aren't checked against measurements, and an error of 10 kJ/mol changes one 8-fold at 300 °C. The methods share their entropies, whose error can be tenfold too, and isn't in the spread.", "200 °C": {"log10_of_the_rate_per_s": {"ωB97M-V": -11.1, "PBE0-D3(BJ)": -8.3, "r²SCAN-D4": -7.4, "ωB97M(2)": -12.6}, "spread_across_methods_in_powers_of_ten": 5.2, "in_ωB97M-V": {"set_by": "the saddle", "ΔH_kJ_per_mol": 127, "log10_of_the_prefactor_of_exp(−ΔH/RT)_per_s": 2.9}}, "300 °C": {"log10_of_the_rate_per_s": {"ωB97M-V": -8.7, "PBE0-D3(BJ)": -6.4, "r²SCAN-D4": -5.7, "ωB97M(2)": -9.9}, "spread_across_methods_in_powers_of_ten": 4.3, "in_ωB97M-V": {"set_by": "the saddle", "ΔH_kJ_per_mol": 128, "log10_of_the_prefactor_of_exp(−ΔH/RT)_per_s": 3.0}}, "400 °C": {"log10_of_the_rate_per_s": {"ωB97M-V": -7.0, "PBE0-D3(BJ)": -5.0, "r²SCAN-D4": -4.4, "ωB97M(2)": -8.0}, "spread_across_methods_in_powers_of_ten": 3.6, "in_ωB97M-V": {"set_by": "the saddle", "ΔH_kJ_per_mol": 129, "log10_of_the_prefactor_of_exp(−ΔH/RT)_per_s": 3.1}}}, "species": [{"species": "TiCp(NMe2)3", "name": "(cyclopentadienyl)tris(dimethylamido)titanium", "formula": "C11H23N3Ti", "spin": "singlet", "starts_relaxed": {"by the learned potential": 32, "by DFT, until clearly higher": 1}, "in_PBE0-D3(BJ)": {"bonds_to_the_centre": [{"ligand": "Cp", "count": 1, "binds": "by 5 of its 5 possible donor atoms", "distances_Å": {"Ti–C": [2.398, 2.406, 2.423, 2.423, 2.426]}, "sum_of_those_bonds'_orders": 0.98, "ligand's_intrinsic_charge_e": -0.41}, {"ligand": "NMe2", "count": 3, "distances_Å": {"Ti–N": 1.914}, "bond_order": 1.0, "relaxed_force_constant_N_per_m": 287, "ligand's_intrinsic_charge_e": -0.29}], "angles_degrees": {"Cp–Ti–N": [114, 116, 118], "N–Ti–N": [100, 101, 104]}, "centre's_charge_e": {"intrinsic": 1.3, "Bader": 2.04}, "dipole_moment_D": 0.3, "highest_filled_level_eV": -5.57, "orbital_gap_eV": 4.82, "zero_point_energy_kJ_per_mol": 867.5, "entropy_at_298_K_J_per_mol_K": 587, "strongest_harmonic_infrared_bands_[cm⁻¹,km/mol]": [[996, 369], [1279, 119], [2957, 392], [2966, 429], [2997, 217]], "atoms_Å": "Ti 0.000 0.000 0.000; C -2.098 -1.145 0.419; C -1.461 -0.974 1.669; C -1.380 0.403 1.929; C -1.965 1.088 0.841; C -2.418 0.129 -0.084; H -2.305 -2.081 -0.074; H -1.076 -1.761 2.299; H -0.929 0.864 2.794; H -2.033 2.160 0.737; H -2.892 0.331 -1.031; C -0.766 1.635 -2.371; N -0.024 0.522 -1.841; C 0.642 -0.191 -2.903; H -1.235 2.218 -1.578; H -0.108 2.316 -2.930; H -1.553 1.309 -3.068; H 1.196 -1.043 -2.513; H 1.346 0.462 -3.440; H -0.078 -0.566 -3.646; C 2.423 -1.590 -0.171; N 0.988 -1.649 0.016; C 0.595 -3.023 0.190; H 2.760 -0.564 -0.307; H 2.730 -2.172 -1.054; H 2.955 -2.019 0.691; H 0.855 -3.623 -0.694; H -0.474 -3.124 0.352; H 1.114 -3.481 1.046; C 1.817 2.413 0.051; N 1.304 1.229 0.683; C 1.785 1.104 2.034; H 1.484 2.471 -0.984; H 2.918 2.420 0.056; H 1.495 3.330 0.569; H 1.441 1.927 2.680; H 2.884 1.112 2.061; H 1.458 0.164 2.482"}}, {"species": "NH3", "name": "ammonia", "formula": "H3N", "smiles": "N", "spin": "singlet"}, {"species": "Ti(NH2)(NMe2)3", "name": "amidotris(dimethylamido)titanium", "formula": "C6H20N4Ti", "spin": "singlet", "starts_relaxed": {"by the learned potential": 32, "by DFT, until clearly higher": 2}, "in_PBE0-D3(BJ)": {"bonds_to_the_centre": [{"ligand": "NH2", "count": 1, "distances_Å": {"Ti–N": 1.921}, "bond_order": 0.94, "relaxed_force_constant_N_per_m": 284, "ligand's_intrinsic_charge_e": -0.41}, {"ligand": "NMe2", "count": 3, "distances_Å": {"Ti–N": 1.893}, "bond_order": 0.97, "relaxed_force_constant_N_per_m": 288, "ligand's_intrinsic_charge_e": -0.32}], "angles_degrees": {"N–Ti–N": [107, 108, 109, 110, 111, 113]}, "centre's_charge_e": {"intrinsic": 1.34, "Bader": 2.13}, "dipole_moment_D": 0.4, "highest_filled_level_eV": -5.87, "orbital_gap_eV": 5.51, "zero_point_energy_kJ_per_mol": 706.4, "entropy_at_298_K_J_per_mol_K": 564, "strongest_harmonic_infrared_bands_[cm⁻¹,km/mol]": [[385, 140], [673, 156], [991, 393], [2967, 659], [3000, 188]], "atoms_Å": "Ti 0.000 0.000 0.000; N -1.073 -0.536 1.501; H -1.841 -1.190 1.449; H -0.921 -0.291 2.469; C 2.997 -0.545 -0.139; N 1.844 0.104 0.417; C 2.149 0.953 1.539; H 3.734 0.186 -0.502; H 3.507 -1.177 0.603; H 2.710 -1.176 -0.981; H 1.244 1.448 1.911; H 2.583 0.391 2.378; H 2.858 1.748 1.267; C -0.748 -1.048 -2.751; N -0.274 -1.226 -1.406; C 0.036 -2.598 -1.088; H -0.971 0.002 -2.935; H 0.000 -1.375 -3.488; H -1.661 -1.633 -2.938; H 0.825 -2.999 -1.740; H 0.385 -2.688 -0.054; H -0.844 -3.249 -1.195; C -1.911 2.135 -0.619; N -0.536 1.703 -0.651; C 0.338 2.715 -1.183; H -2.286 2.356 -1.629; H -2.548 1.365 -0.182; H -2.033 3.049 -0.020; H 1.373 2.371 -1.175; H 0.282 3.647 -0.600; H 0.075 2.970 -2.220"}}, {"species": "CpH", "name": "cyclopentadiene", "formula": "C5H6", "smiles": "C1=CCC=C1", "spin": "singlet"}], "run_times": ["search over shapes, conformers and spins, with the learned potential OrbMol-v2, 4 runs (4 to 38 atoms): 11 to 290 s each on 4 vCPUs (AMD EPYC, Intel Xeon).", "PBE0-D3(BJ) relaxations and vibrations, in the DFT code, 2 runs (31 to 38 atoms): 309 to 361 s each on 16 vCPUs (AMD EPYC).", "single points in four functionals, with PBE0's charges and bond orders, in the DFT code, 3 runs (31 to 42 atoms): 118 to 500 s each on 16 vCPUs (AMD EPYC).", "PBE0-D3(BJ) relaxations and vibrations, in the DFT code, 2 runs (4 to 11 atoms): 7 to 23 s each on 4 vCPUs (AMD EPYC).", "single points in four functionals, with PBE0's charges and bond orders, in the DFT code, 2 runs (4 to 11 atoms): 15 to 40 s each on 4 vCPUs (AMD EPYC).", "CCSD(T) in a triple-zeta basis, and MP2 in a quadruple-zeta one, in the DFT code, 2 runs (31 to 38 atoms): 62 to 118 s each on one H200.", "CCSD(T) in a triple-zeta basis, and MP2 in a quadruple-zeta one, in the DFT code (4 atoms): 3 s on 4 vCPUs (AMD EPYC).", "CCSD(T) in a triple-zeta basis, and MP2 in a quadruple-zeta one, in the DFT code (11 atoms): 24 s on 8 vCPUs (AMD EPYC).", "search for the saddle point, with the learned potential OrbMol-v2 (42 atoms): 3,265 s on 4 vCPUs (AMD EPYC).", "PBE0-D3(BJ) saddle search and vibrations, in the DFT code (42 atoms): 641 s on 16 vCPUs (AMD EPYC).", "CCSD(T), not tried on CPUs once it had given no value on a GPU: 3 s on 4 vCPUs (AMD EPYC)."]}